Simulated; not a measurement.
{"formula": "SrAu3Al4", "space_group": "P4/mmm", "property": "Mössbauer parameters", "of": {"nucleus": "197Au"}, "method": {"name": "r²SCAN", "program": "dft", "known_error": "Those of linear gold(I) were 11 to 38% too small, and those of square-planar gold(III) up to 1.9 mm/s off, most of all where the measured one is near zero."}, "notes": ["Spin–orbit coupling is left out, which can move the gradients at and beside Au. In our tests it moved some heavy elements' by next to nothing, and Bi's in Bi₂Se₃ by over half.", "The line was fitted to shifts from −1.47 to +2.45 mm/s, so one outside that range may be further off."], "structure": {"cell": {"a": 4.295, "c": 8.737}, "sites": [["Sr", "1a", 0, 0, 0], ["Au", "1b", 0, 0, 0.5], ["Au", "2h", 0.5, 0.5, 0.1647], ["Al", "4i", 0, 0.5, 0.3312]], "relaxed_in": "r²SCAN", "starting_structure": "a calculated one from the Alexandria database"}, "values": {"sites": {"Au1": {"isomer_shift_mm_per_s": null, "quadrupole_splitting_mm_per_s": 1.77, "Vzz_1e21_V_per_m2": 16.7, "asymmetry": 0, "Vzz_axis": "along c"}, "Au2": {"isomer_shift_mm_per_s": null, "quadrupole_splitting_mm_per_s": -1.37, "Vzz_1e21_V_per_m2": -12.9, "asymmetry": 0, "Vzz_axis": "along c (towards a neighbouring Au)"}}}, "ground_state": {"method": "r²SCAN", "program": "dft", "energy_above_hull_meV_per_atom": 0, "magnetic_order": "none"}, "notes_on_the_results": {"notes": ["The parameters are for atoms at rest. Velocities are for the γ ray of 77.3 keV. The splitting has the sign of eQVzz, for the ground level's tabulated quadrupole moment Q of +547 mb (Stone, IAEA, INDC(NDS)-0833, 2021). A site's number counts its element's sites in the structure's order.", "At Au1 the isomer shift comes out as +5.78 mm/s.", "At Au2 the isomer shift comes out as +5.33 mm/s.", "By Löwdin's projections in the DFT code, Au1's d orbitals hold 9.50 electrons, and dxy + dx²−y² − (dxz + dyz)/2 − dz² is −0.02, with z along the axis of Vzz; Au2's d orbitals hold 9.58 electrons, and dxy + dx²−y² − (dxz + dyz)/2 − dz² is −0.02, with z along the axis of Vzz. These counts move charge from anions to cations, so they compare only between sites with like neighbours, and to about 0.03 electron. A positive imbalance makes Vzz more positive, but uneven p orbitals, which aren't counted, often outweigh it.", "The isomer shift is against a source in Pt, from the density at the nucleus by a straight line that is fitted to the measured shifts of 12 sites. It misses those by nearly a fifth of their range, so the shift isn't given as a value."]}, "run_times": {"this_property": ["r²SCAN single point with electric field gradients (8 atoms, 2,400 k-points): 91 s on 4 vCPUs (Intel Xeon).", "r²SCAN single point with electric field gradients on a coarser k-mesh as a check (8 atoms, 1,152 k-points): 45 s on 4 vCPUs (Intel Xeon).", "r²SCAN single point (8 atoms, 512 k-points): 12 s on 4 vCPUs (AMD EPYC).", "Together these used 9.9 vCPU-minutes."]}}